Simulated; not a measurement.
{"formula": "Ag3Pd3GaO8", "space_group": "C2/m", "property": "plasma frequency and Fermi velocity", "method": {"name": "r²SCAN", "program": "The DFT code and BoltzTraP2 26.3.1", "known_error": "In our tests on 28 metals, its plasma frequencies missed the measured ones by 13% in the median and were mostly too high, most of all in the magnets Fe and FeSn, at 1.7 and 2.6 times the measured."}, "notes": ["BoltzTraP2 interpolated the bands from 722 irreducible k-points. The sums over the Fermi surface are at 300 K, without spin–orbit coupling, averaged over magnetic domains. The plasma frequency is Drude's, unscreened. All electrons are taken to have one mean free path λ, which isn't calculated. Correlations that make electrons heavier are left out.", "These are the figures of the magnetic order that is given, and can change much with that order.", "The remaining notes are on the crystal's structure and ground state.", "Without a U, r²SCAN can turn an insulating oxide or halide with moments into a metal.", "r²SCAN can give a metal moments that are too large, or that the real one lacks, and can choose the wrong order."], "caution": "Some of these results are doubtful; see the notes after them.", "structure": {"cell": {"a": 10.784, "b": 6.118, "c": 7.216, "beta": 119.88}, "sites": [["Ag", "2a", 0, 0, 0], ["Ag", "4e", 0.25, 0.25, 0], ["Pd", "2c", 0, 0, 0.5], ["Pd", "4f", 0.25, 0.25, 0.5], ["Ga", "2d", 0, 0.5, 0.5], ["O", "4i", 0.0992, 0, 0.3298], ["O", "4i", 0.3857, 0, 0.6435], ["O", "8j", 0.1296, 0.2486, 0.6682]], "relaxed_in": "r²SCAN", "starting_structure": "a calculated one from the Alexandria database"}, "values": {"plasma_frequency_eV": 0.28, "rms_fermi_velocity_1e5_m_per_s": 1.21, "resistivity_times_mean_free_path_1e-16_ohm_m2": 844, "lowest_plasma_frequency_eV": 0.2, "highest_plasma_frequency_eV": 0.32, "resistivity_times_mean_free_path_along_best_axis_1e-16_ohm_m2": 658, "resistivity_times_mean_free_path_along_worst_axis_1e-16_ohm_m2": null}, "ground_state": {"method": "r²SCAN", "program": "dft", "energy_above_hull_meV_per_atom": 82, "magnetic_order": "antiferromagnetic"}, "notes_on_the_results": {"notes": ["The plasma frequency is 0.32 eV along b, 0.30 at 6° from a and 0.20 at 6° from the normal to the ab plane, with a root mean square of 0.28. On their own k-mesh, these sums have 0.028 states per eV and atom at the Fermi level.", "The resistivity times λ is 658 × 10⁻¹⁶ Ω m² at 3° from a, 691 along b and 1700 at 3° from the normal to the ab plane, with a harmonic mean of 844. A product of over 999 isn't given as a value, since it is only rough, and the k-mesh's noise can make it far too low.", "A plasma frequency under 0.2 eV may be mostly the k-mesh's noise.", "In this method it has few carriers, whose number rests on a slight overlap of the bands, so these figures are only rough.", "The remaining notes are on the crystal's structure and ground state.", "In its magnetic order, a distortion strains the crystal by up to 1.0% and shifts atoms by up to 0.09 Å, which is averaged out in the structure that is given."]}, "run_times": {"this_property": ["r²SCAN single point with band energies, 7 runs (30 atoms, 224 k-points, spin-polarised): from 5.2 min (bands at 241 k-points) to 7.5 min (bands at 320 k-points) on 16 vCPUs (AMD EPYC), summing to 42 min.", "BoltzTraP2, band interpolation and Boltzmann transport, 3 runs (30 atoms, 8 bands): from 2 s (101 irreducible k-points) to 3 s (722 irreducible k-points) on 4 vCPUs (AMD EPYC), summing to 7 s.", "Together these used 11 vCPU-hours."]}}